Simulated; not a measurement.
{"material": "RuAl(110) on VB(101) (CrB structure)", "family": "metal films on borides", "design": {"metal": "RuAl(110)", "substrate": "VB(101)"}, "interface": "RuAl(110) on VB(101) (CrB structure)", "metal_structure": "caesium chloride", "model": "A clean film on a clean face, at 0 K. It is strained to a common cell with at least six of its atoms to a layer, and never to a smaller one or a multiple of that, even where the two lattices match, so it usually meets the face at many different sites. The work of adhesion is the work to part them, or twice the metal's surface energy if that is less. The contact angle follows from it by the Young–Dupré equation.", "method": "r²SCAN+rVV10 with PAW at 450 eV, in the DFT code. The learned potential PET-MAD searched for the face's reconstruction and the film's placing, and DFT relaxed the lowest that it found, with the ceramic's lower half held and the film's outer layers rigid. There is no dipole correction. Each material's crystal and surface energy, and an insulator's band edges, were calculated once beforehand, and aren't among this design's timed runs.", "check_against_measurements": {"summary": "The work of adhesion was compared with published wetting, mostly read at second hand (Samsonov 1973, Passerone 2006 and 2007, and others). Nearly all is of liquid drops, whose works were divided by 0.78, the median ratio of the liquids' measured tensions to the calculated surface energies. On 18 pairs, changes were 1.21 J/m² off, against 1.36 for predicting none. All 18 were calculated to wet fully, though 13 were measured at over 90°, perhaps on oxidised faces. Each value is then twice the metal's surface energy, whatever the substrate. With one disputed pair, Cu on TiB₂, the method is no better than predicting no change. The height is unchecked. Those pairs are all on TiB₂, ZrB₂ and HfB₂, so the other borides are unchecked, as are films of Sb, Bi and compounds.", "properties": {"work of adhesion": {"bar": "missed, with an error in a change of 1.21 J/m² where at most 0.45 was allowed, and 55% of signs right where 80% were needed", "least_change_taken_as_resolved": "1.3 J/m²"}}}, "known_limit": "The work to part is the strained film's, while the metal's surface energy is the unstrained one. The contact angle, the cap on the work of adhesion and any interface energy therefore mix the two, and may be biased where the strain changes the film's area by over 5%, as it does in this cell. The size of that bias wasn't calculated.", "warnings": ["The film is perfectly ordered, and none of its elements is let gather at a face. Its contact angle is only formal."], "work_of_adhesion_J_per_m2": 4.26, "work_to_part_J_per_m2": 4.26, "work_to_part_before_sides_relax_J_per_m2": 5.16, "work_to_part_by_PET_MAD_J_per_m2": 3.85, "given_back_as_sides_relax_J_per_m2": {"film": 0.72, "ceramic": 0.18}, "contact_angle_degrees": 55, "metal_surface_energy_J_per_m2": 2.7, "ceramic_surface_energy_mean_of_both_faces_J_per_m2": 3.91, "first_layer_above_highest_ceramic_atom_angstrom": 1.75, "first_layer_to_nearest_ceramic_atom": {"Al–V": {"least_angstrom": 2.44, "mean_angstrom": 2.81, "film_atoms": 6, "film_atoms_near_the_least": 3, "near_means_within_angstrom": 0.35}, "Al–B": {"least_angstrom": 2.27, "mean_angstrom": 2.63, "film_atoms": 6, "film_atoms_near_the_least": 3, "near_means_within_angstrom": 0.35}, "Ru–V": {"least_angstrom": 2.3, "mean_angstrom": 2.58, "film_atoms": 6, "film_atoms_near_the_least": 3, "near_means_within_angstrom": 0.35}, "Ru–B": {"least_angstrom": 2.07, "mean_angstrom": 2.26, "film_atoms": 6, "film_atoms_near_the_least": 6, "near_means_within_angstrom": 0.35}}, "in_the_top_angstrom_of_a_cell_of_the_bare_face": "4 B and 2 V", "area_angstrom2": 67.6, "film_principal_strains": [-0.0507, -0.0531], "angle_as_laid_between_film_shortest_in_plane_bond_and_face_shortest_repeat_degrees": 54.8, "k_mesh": [3, 3, 1], "crystals": ["VB is indexed in Cmcm, with a = 3.025 Å, b = 7.993 Å, c = 2.954 Å, as DFT relaxed it. It started from the Crystallography Open Database's entry 2107291, which PET-MAD relaxed first.", "RuAl is indexed in Pm-3m, with a = 2.977 Å, as DFT relaxed it. It started from the Crystallography Open Database's entry 1527371, which PET-MAD relaxed first."], "structure_relaxed_by_PET_MAD": {"cell_angstrom": [[0.0, 7.993, 0.0], [-8.457, 0.0, 0.0], [0.0, 0.0, 26.788]], "elements": ["V", "V", "V", "V", "B", "B", "B", "B", "V", "V", "V", "V", "B", "B", "B", "B", "V", "V", "V", "V", "B", "B", "B", "B", "V", "V", "V", "V", "B", "B", "B", "B", "V", "V", "B", "B", "V", "V", "B", "B", "V", "V", "V", "V", "B", "B", "B", "B", "V", "V", "V", "V", "B", "B", "B", "B", "V", "V", "V", "V", "B", "B", "B", "B", "Al", "Al", "Al", "Al", "Al", "Al", "Ru", "Ru", "Ru", "Ru", "Ru", "Ru", "Al", "Al", "Al", "Al", "Al", "Al", "Ru", "Ru", "Ru", "Ru", "Ru", "Ru", "Al", "Al", "Al", "Al", "Al", "Al", "Ru", "Ru", "Ru", "Ru", "Ru", "Ru", "Al", "Al", "Al", "Al", "Al", "Al", "Ru", "Ru", "Ru", "Ru", "Ru", "Ru"], "positions_angstrom": [[-3.676, 5.207, 5.536], [-7.904, 5.207, 5.536], [-1.561, 6.782, 5.536], [-5.79, 6.782, 5.536], [-3.634, 7.44, 5.5], [-7.862, 7.44, 5.5], [-1.52, 4.549, 5.5], [-5.748, 4.549, 5.5], [-2.591, 1.156, 6.544], [-6.819, 1.156, 6.544], [-0.477, 2.84, 6.545], [-4.705, 2.84, 6.545], [-2.584, 3.463, 6.384], [-6.813, 3.463, 6.384], [-0.47, 0.533, 6.384], [-4.698, 0.533, 6.384], [-1.497, 5.187, 7.592], [-5.725, 5.187, 7.592], [-3.611, 6.803, 7.592], [-7.839, 6.803, 7.592], [-1.49, 7.508, 7.57], [-5.718, 7.508, 7.57], [-3.604, 4.482, 7.57], [-7.833, 4.482, 7.57], [-0.416, 1.181, 8.627], [-4.645, 1.181, 8.627], [-2.53, 2.816, 8.627], [-6.759, 2.816, 8.627], [-0.416, 3.495, 8.627], [-4.645, 3.495, 8.627], [-2.53, 0.502, 8.627], [-6.759, 0.502, 8.627], [-3.562, 5.18, 9.722], [-7.786, 5.176, 9.728], [-3.566, 7.477, 9.693], [-7.78, 7.477, 9.704], [-1.444, 6.802, 9.682], [-5.681, 6.809, 9.712], [-1.442, 4.504, 9.694], [-5.67, 4.508, 9.733], [-2.482, 1.162, 10.724], [-6.702, 1.164, 10.792], [-0.354, 2.819, 10.728], [-4.59, 2.848, 10.777], [-2.478, 3.512, 10.733], [-6.699, 3.502, 10.778], [-0.362, 0.476, 10.718], [-4.607, 0.48, 10.734], [-1.383, 5.173, 11.815], [-5.668, 5.19, 11.931], [-3.52, 6.774, 11.787], [-7.757, 6.819, 11.855], [-1.398, 7.451, 11.787], [-5.632, 7.482, 11.872], [-3.475, 4.512, 11.897], [-7.754, 4.486, 11.893], [-0.409, 1.167, 12.775], [-4.473, 1.156, 12.799], [-2.446, 2.714, 12.71], [-6.653, 2.751, 12.811], [-0.371, 3.407, 12.792], [-4.504, 3.548, 12.931], [-2.44, 0.427, 12.764], [-6.635, 0.512, 12.983], [-6.666, 6.774, 14.673], [-6.754, 10.959, 15.211], [-9.563, 6.837, 14.418], [-9.477, 10.887, 14.944], [-12.371, 6.87, 14.756], [-12.365, 10.811, 14.983], [-5.413, 8.888, 14.911], [-5.295, 4.784, 14.621], [-8.001, 8.834, 14.869], [-8.086, 4.858, 14.115], [-10.909, 8.871, 14.79], [-11.044, 4.8, 14.131], [-6.716, 8.833, 17.138], [-6.705, 4.877, 17.003], [-9.534, 8.831, 17.025], [-9.53, 4.869, 16.891], [-12.33, 8.829, 17.034], [-12.343, 4.865, 16.93], [-5.299, 6.834, 16.94], [-5.279, 10.854, 17.083], [-8.137, 6.821, 16.858], [-8.154, 10.866, 17.074], [-10.918, 6.822, 16.895], [-10.929, 10.876, 17.003], [-6.71, 6.849, 19.183], [-6.71, 10.846, 19.183], [-9.529, 6.849, 19.183], [-9.529, 10.846, 19.183], [-12.347, 6.849, 19.183], [-12.347, 10.846, 19.183], [-5.3, 8.848, 19.183], [-5.3, 4.851, 19.183], [-8.119, 8.848, 19.183], [-8.119, 4.851, 19.183], [-10.938, 8.848, 19.183], [-10.938, 4.851, 19.183], [-6.71, 8.848, 21.288], [-6.71, 4.851, 21.288], [-9.529, 8.848, 21.288], [-9.529, 4.851, 21.288], [-12.347, 8.848, 21.288], [-12.347, 4.851, 21.288], [-5.3, 6.849, 21.288], [-5.3, 10.846, 21.288], [-8.119, 6.849, 21.288], [-8.119, 10.846, 21.288], [-10.938, 6.849, 21.288], [-10.938, 10.846, 21.288]]}, "structure_relaxed_by_DFT": {"cell_angstrom": [[0.0, 7.993, 0.0], [-8.457, 0.0, 0.0], [0.0, 0.0, 26.788]], "elements": ["V", "V", "V", "V", "B", "B", "B", "B", "V", "V", "V", "V", "B", "B", "B", "B", "V", "V", "V", "V", "B", "B", "B", "B", "V", "V", "V", "V", "B", "B", "B", "B", "V", "V", "B", "B", "V", "V", "B", "B", "V", "V", "V", "V", "B", "B", "B", "B", "V", "V", "V", "V", "B", "B", "B", "B", "V", "V", "V", "V", "B", "B", "B", "B", "Al", "Al", "Al", "Al", "Al", "Al", "Ru", "Ru", "Ru", "Ru", "Ru", "Ru", "Al", "Al", "Al", "Al", "Al", "Al", "Ru", "Ru", "Ru", "Ru", "Ru", "Ru", "Al", "Al", "Al", "Al", "Al", "Al", "Ru", "Ru", "Ru", "Ru", "Ru", "Ru", "Al", "Al", "Al", "Al", "Al", "Al", "Ru", "Ru", "Ru", "Ru", "Ru", "Ru"], "positions_angstrom": [[-3.676, 5.207, 5.536], [-7.904, 5.207, 5.536], [-1.561, 6.782, 5.536], [-5.79, 6.782, 5.536], [-3.634, 7.44, 5.5], [-7.862, 7.44, 5.5], [-1.52, 4.549, 5.5], [-5.748, 4.549, 5.5], [-2.591, 1.156, 6.544], [-6.819, 1.156, 6.544], [-0.477, 2.84, 6.545], [-4.705, 2.84, 6.545], [-2.584, 3.463, 6.384], [-6.813, 3.463, 6.384], [-0.47, 0.533, 6.384], [-4.698, 0.533, 6.384], [-1.497, 5.187, 7.592], [-5.725, 5.187, 7.592], [-3.611, 6.803, 7.592], [-7.839, 6.803, 7.592], [-1.49, 7.508, 7.57], [-5.718, 7.508, 7.57], [-3.604, 4.482, 7.57], [-7.833, 4.482, 7.57], [-0.416, 1.181, 8.627], [-4.645, 1.181, 8.627], [-2.53, 2.816, 8.627], [-6.759, 2.816, 8.627], [-0.416, 3.495, 8.627], [-4.645, 3.495, 8.627], [-2.53, 0.502, 8.627], [-6.759, 0.502, 8.627], [-3.568, 5.177, 9.709], [-7.786, 5.174, 9.73], [-3.568, 7.488, 9.683], [-7.786, 7.484, 9.694], [-1.451, 6.802, 9.671], [-5.683, 6.815, 9.7], [-1.445, 4.498, 9.692], [-5.668, 4.505, 9.729], [-2.481, 1.16, 10.717], [-6.706, 1.159, 10.774], [-0.358, 2.812, 10.709], [-4.588, 2.831, 10.751], [-2.48, 3.508, 10.722], [-6.703, 3.495, 10.753], [-0.364, 0.473, 10.712], [-4.606, 0.471, 10.735], [-1.374, 5.161, 11.804], [-5.657, 5.156, 11.903], [-3.51, 6.768, 11.745], [-7.758, 6.813, 11.808], [-1.39, 7.439, 11.791], [-5.624, 7.46, 11.878], [-3.481, 4.521, 11.888], [-7.744, 4.475, 11.862], [-0.397, 1.154, 12.786], [-4.465, 1.146, 12.814], [-2.437, 2.714, 12.703], [-6.647, 2.745, 12.786], [-0.354, 3.384, 12.781], [-4.509, 3.516, 12.919], [-2.444, 0.398, 12.761], [-6.639, 0.522, 12.951], [-6.647, 6.78, 14.655], [-6.742, 11.013, 15.212], [-9.532, 6.818, 14.445], [-9.471, 10.916, 14.946], [-12.357, 6.895, 14.77], [-12.349, 10.808, 14.985], [-5.422, 8.913, 14.928], [-5.26, 4.807, 14.6], [-7.967, 8.855, 14.883], [-8.046, 4.876, 14.05], [-10.878, 8.874, 14.774], [-11.045, 4.786, 14.114], [-6.705, 8.866, 17.163], [-6.689, 4.91, 17.034], [-9.519, 8.87, 17.047], [-9.53, 4.902, 16.984], [-12.323, 8.859, 17.046], [-12.333, 4.909, 16.968], [-5.29, 6.868, 16.922], [-5.262, 10.89, 17.078], [-8.127, 6.858, 16.832], [-8.144, 10.895, 17.073], [-10.907, 6.872, 16.903], [-10.926, 10.903, 17.007], [-6.7, 6.878, 19.182], [-6.7, 10.874, 19.182], [-9.519, 6.878, 19.182], [-9.519, 10.874, 19.182], [-12.338, 6.878, 19.182], [-12.338, 10.874, 19.182], [-5.291, 8.876, 19.182], [-5.291, 4.879, 19.182], [-8.11, 8.876, 19.182], [-8.11, 4.879, 19.182], [-10.928, 8.876, 19.182], [-10.928, 4.879, 19.182], [-6.7, 8.876, 21.287], [-6.7, 4.879, 21.287], [-9.519, 8.876, 21.287], [-9.519, 4.879, 21.287], [-12.338, 8.876, 21.287], [-12.338, 4.879, 21.287], [-5.291, 6.878, 21.288], [-5.291, 10.874, 21.288], [-8.11, 6.878, 21.288], [-8.11, 10.874, 21.288], [-10.928, 6.878, 21.288], [-10.928, 10.874, 21.288]]}, "run_times": ["search of a film's placings with PET-MAD (112 atoms): 60 s on 16 vCPUs (AMD EPYC).", "r²SCAN+rVV10 relaxation of a slab, 5 runs (48 to 112 atoms): 86 to 354 s each on 16 vCPUs (AMD EPYC, Intel Xeon)."]}